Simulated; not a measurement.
{"formula": "Ir3Ge7", "space_group": "Im-3m", "property": "shifts of the vibrations at Γ with pressure", "method": {"name": "harmonic modes at Γ, from force constants by perturbation theory in r²SCAN, in cells with 2% less and more volume, with the shape and atoms relaxed", "program": "The DFT code, with our own scripts for the modes and their slopes", "known_error": "In our only test on a metal, Sb, the slope was nearly twice the measured one, while in 14 insulators without moments, half of 62 measured slopes, all under 10 cm⁻¹ per GPa, were met within 0.4."}, "notes": ["A Grüneisen parameter is −d ln ν/d ln V, and a slope is that times the frequency over the bulk modulus, both at zero pressure and 0 K.", "In our tests, two codes' Grüneisen parameters differed by up to 0.15 for lines above 170 cm⁻¹, and mostly by up to 0.4 for those from 90 to 150, and none under 90 was compared. For a line near 90 cm⁻¹ that pressure softens fast, they were −5.9 and −4.4.", "The k-points can move a metal's low modes far: in our tests a denser mesh raised one by half in one metal, and made a large imaginary one real in another.", "The values leave out spin–orbit coupling."], "caution": "Some of these results are doubtful; see the notes after them.", "values": {"highest_mode_slope_cm-1_per_GPa": 3.2, "highest_mode_gruneisen_parameter": 1.86, "least_gruneisen_parameter_of_modes_from_50_cm-1": 0.8, "modes": [{"frequency_cm-1": 81, "symmetry": "A2u", "allowed_in": "neither Raman nor infrared", "gruneisen_parameter": 1.4, "slope_cm-1_per_GPa": 0.7, "kinetic_energy_and_motion": "Ge 100%"}, {"frequency_cm-1": 106, "symmetry": "T1g", "allowed_in": "neither Raman nor infrared", "gruneisen_parameter": 1.7, "slope_cm-1_per_GPa": 1.1, "kinetic_energy_and_motion": "Ir 65%, Ge 35%"}, {"frequency_cm-1": 107, "symmetry": "T2u", "allowed_in": "neither Raman nor infrared", "gruneisen_parameter": 2.1, "slope_cm-1_per_GPa": 1.4, "kinetic_energy_and_motion": "Ge 62%, Ir 38%"}, {"frequency_cm-1": 115, "symmetry": "T1u", "allowed_in": "infrared", "gruneisen_parameter": 0.8, "slope_cm-1_per_GPa": 0.6, "kinetic_energy_and_motion": "Ir 67%, Ge 33%"}, {"frequency_cm-1": 124, "symmetry": "T1g", "allowed_in": "neither Raman nor infrared", "gruneisen_parameter": 1.3, "slope_cm-1_per_GPa": 1.0, "kinetic_energy_and_motion": "Ge 96%"}, {"frequency_cm-1": 143, "symmetry": "T2g", "allowed_in": "Raman", "gruneisen_parameter": 1.5, "slope_cm-1_per_GPa": 1.3, "kinetic_energy_and_motion": "Ir 79%, Ge 21%"}, {"frequency_cm-1": 143, "symmetry": "T1u", "allowed_in": "infrared", "gruneisen_parameter": 1.8, "slope_cm-1_per_GPa": 1.6, "kinetic_energy_and_motion": "Ge 77%, Ir 23%"}, {"frequency_cm-1": 148, "symmetry": "T2u", "allowed_in": "neither Raman nor infrared", "gruneisen_parameter": 1.5, "slope_cm-1_per_GPa": 1.4, "kinetic_energy_and_motion": "Ge 50%, Ir 50%"}, {"frequency_cm-1": 154, "symmetry": "Eg", "allowed_in": "Raman", "gruneisen_parameter": 1.3, "slope_cm-1_per_GPa": 1.2, "kinetic_energy_and_motion": "Ir 58%, Ge 42%"}, {"frequency_cm-1": 156, "symmetry": "T2g", "allowed_in": "Raman", "gruneisen_parameter": 2.0, "slope_cm-1_per_GPa": 1.9, "kinetic_energy_and_motion": "Ge 86%"}, {"frequency_cm-1": 164, "symmetry": "Eu", "allowed_in": "neither Raman nor infrared", "gruneisen_parameter": 2.3, "slope_cm-1_per_GPa": 2.3, "kinetic_energy_and_motion": "Ge 100%"}, {"frequency_cm-1": 166, "symmetry": "T1u", "allowed_in": "infrared", "gruneisen_parameter": 2.0, "slope_cm-1_per_GPa": 2.0, "kinetic_energy_and_motion": "Ge 63%, Ir 37%; stretches Ir–Ge"}, {"frequency_cm-1": 181, "symmetry": "T1g", "allowed_in": "neither Raman nor infrared", "gruneisen_parameter": 2.42, "slope_cm-1_per_GPa": 2.7, "kinetic_energy_and_motion": "Ge 70%, Ir 30%; stretches Ir–Ge"}, {"frequency_cm-1": 195, "symmetry": "T2g", "allowed_in": "Raman", "gruneisen_parameter": 1.85, "slope_cm-1_per_GPa": 2.2, "kinetic_energy_and_motion": "Ge 98%"}, {"frequency_cm-1": 201, "symmetry": "A2g", "allowed_in": "neither Raman nor infrared", "gruneisen_parameter": 2.79, "slope_cm-1_per_GPa": 3.4, "kinetic_energy_and_motion": "Ge 100%; stretches Ir–Ge"}, {"frequency_cm-1": 205, "symmetry": "A1g", "allowed_in": "Raman", "gruneisen_parameter": 2.19, "slope_cm-1_per_GPa": 2.7, "kinetic_energy_and_motion": "Ir 99%"}, {"frequency_cm-1": 220, "symmetry": "T1u", "allowed_in": "infrared", "gruneisen_parameter": 1.79, "slope_cm-1_per_GPa": 2.4, "kinetic_energy_and_motion": "Ge 97%; stretches Ir–Ge"}, {"frequency_cm-1": 222, "symmetry": "T2u", "allowed_in": "neither Raman nor infrared", "gruneisen_parameter": 2.06, "slope_cm-1_per_GPa": 2.8, "kinetic_energy_and_motion": "Ge 88%; stretches Ir–Ge and Ge–Ge"}, {"frequency_cm-1": 234, "symmetry": "Eg", "allowed_in": "Raman", "gruneisen_parameter": 2.43, "slope_cm-1_per_GPa": 3.5, "kinetic_energy_and_motion": "Ge 59%, Ir 41%; stretches Ir–Ge"}, {"frequency_cm-1": 239, "symmetry": "T1u", "allowed_in": "infrared", "gruneisen_parameter": 2.43, "slope_cm-1_per_GPa": 3.6, "kinetic_energy_and_motion": "Ge 84%, Ir 16%; stretches Ir–Ge"}, {"frequency_cm-1": 248, "symmetry": "T2g", "allowed_in": "Raman", "gruneisen_parameter": 2.0, "slope_cm-1_per_GPa": 3.0, "kinetic_energy_and_motion": "Ge 95%; stretches Ge–Ge"}, {"frequency_cm-1": 266, "symmetry": "Eg", "allowed_in": "Raman", "gruneisen_parameter": 1.98, "slope_cm-1_per_GPa": 3.2, "kinetic_energy_and_motion": "Ge 99%; stretches Ir–Ge"}, {"frequency_cm-1": 284, "symmetry": "A1g", "allowed_in": "Raman", "gruneisen_parameter": 1.86, "slope_cm-1_per_GPa": 3.2, "kinetic_energy_and_motion": "Ge 99%; stretches Ge–Ge"}], "bulk_modulus_GPa": 163}, "structure": {"cell": {"a": 8.704}, "sites": [["Ir", "12e", 0.3398, 0, 0], ["Ge", "12d", 0.25, 0, 0.5], ["Ge", "16f", 0.1673, 0.1673, 0.1673]], "relaxed_in": "r²SCAN", "starting_structure": "a calculated one from the Materials Project"}, "ground_state": {"method": "r²SCAN", "program": "dft", "energy_above_hull_meV_per_atom": 10, "magnetic_order": "none"}, "notes_on_the_results": {"notes": ["If it's really a metal, free electrons largely hide the infrared lines.", "A separate calculation of its harmonic spectrum, by frozen waves, found no imaginary mode at its own wavevectors.", "The remaining notes are on the crystal's structure and ground state.", "Spin–orbit coupling takes the ground state's density of states at the Fermi level from 0.07 to 0.13 per eV per atom."]}, "run_times": {"this_property": ["r²SCAN relaxation in a fixed cell, 3 runs (20 atoms, 7×7×7 k-mesh): from 15 s (3 steps) to 18 s (4 steps) on 16 vCPUs (AMD EPYC), summing to 49 s.", "r²SCAN DFPT Γ-point phonons with their ground state, 3 runs (20 atoms, 7×7×7 k-mesh): 37 to 40 min each on 16 vCPUs (AMD EPYC), summing to 1.9 h.", "Together these used 31 vCPU-hours."]}}